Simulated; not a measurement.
{"formula": "NbV2Mo6", "space_group": "P-1", "property": "optical response and colour of a metal", "method": {"name": "r²SCAN", "program": "dft", "known_error": "In our tests on 21 metals, its reflectance near 633 nm missed the measured one by 4 percentage points in the median, but by 19 to 28 in copper, TiN and AuAl₂, and in an earlier test by 38 in VN."}, "notes": ["The spectrum is that of independent particles, without local fields or spin–orbit coupling. The free electrons' damping isn't calculated, but taken as 0.1 eV. The transitions between bands are smeared by 0.1 eV, and their lifetimes, which would smooth peaks and dips, are left out.", "A reflectance is a flat surface's at normal incidence, and the colour is that of its mirror reflection in daylight. They and ε are means over polarisations. The film is free-standing and has that mean ε, and the sunlight is AM1.5G. The sphere is far smaller than the wavelength, and a value for a range is a mean over photon energy. The dip is the lowest clear local minimum from 390 to 750 nm, and its place is only rough.", "The lowest plasmon is taken as the first energy at which ε₁ rises through zero with an ε₂ under 2, or under 5 if that zero is sharp. The strongest peak of energy loss can lie far higher. Over 8 eV ε₁ often grazes zero, so the plasmon can be many eV wide, and another zero could have counted. Its energy hasn't been tested against measurement."], "values": {"unscreened_plasma_energy_of_free_electrons_eV": 6.88, "least_unscreened_plasma_energy_over_polarisations_eV": 6.39, "polarisation_of_plasmon_and_onset": "in the direction in which the crystal conducts best", "lowest_plasmon_eV": 11.09, "interband_onset_eV": null, "reflectance_percent": {"450 nm": 57, "550 nm": 60, "633 nm": 61, "650 nm": 62}, "permittivity_at_633_nm": {"ε1": -3.2, "ε2": 29}, "dip_in_reflectance": {"wavelength_nm": 410, "reflectance_percent": 55}, "interband_ε2": {"0.5 eV": 71, "0.75 eV": 41, "1 eV": 39, "1.25 eV": 39, "1.5 eV": 35, "2 eV": 28, "3 eV": 23, "5 eV": 16}, "plasmonic_quality_−ε1/ε2_at_633_nm": 0.11, "colour_CIELAB": {"L*": 82, "a*": -1, "b*": 3, "C*": 3}, "sunlight_absorbed_by_an_opaque_piece_percent": 33, "daylight_through_a_10_nm_film_percent": 15, "width_of_hyperbolic_range_eV": 0.0, "absorption_of_a_small_sphere_in_water_um2_per_um3": {"400 to 700 nm": 10, "700 to 1350 nm": 3.6}, "mean_interband_ε2_from_800_to_2500_nm": 42}, "structure": {"cell": {"a": 2.731, "b": 6.77, "c": 7.673, "alpha": 100.85, "beta": 90.44, "gamma": 97.64}, "sites": [["Nb", "1a", 0, 0, 0], ["V", "2i", 0.3342, -0.0002, 0.66], ["Mo", "2i", 0.11, 0.3276, 0.5541], ["Mo", "2i", 0.222, 0.667, 0.1147], ["Mo", "2i", 0.4436, 0.3344, 0.2265]], "relaxed_in": "r²SCAN", "starting_structure": "a calculated one from the Alexandria database"}, "ground_state": {"method": "r²SCAN", "program": "dft", "energy_above_hull_meV_per_atom": 54, "magnetic_order": "none"}, "notes_on_the_results": {"notes": ["The free electrons' plasma energy is 6.88 eV (7.4 at 3° from a, 6.8 at 16° from c and 6.4 at 28° from b). The plasmon is given for light polarised in the direction in which the crystal conducts best. That polarisation's ε₁ first rises through zero at 2.77 eV, but with an ε₂ of 24 that is too damped to count as a plasmon. The lowest zero that is sharp, or has little loss, is the plasmon at 11.09 eV.", "For light polarised in the direction in which the crystal conducts best, the ε₂ of the transitions between bands is already over 1 at 0.3 eV, the lowest energy that is looked at, so no onset is given. A clear window, in which it stays under 1 just above the plasmon, is looked for only where the plasmon lies under 5 eV.", "At 633 nm, depending on the polarisation, the reflectance runs from 59 to 63%, a contrast of 4 points.", "The absorption of a small sphere of it in water has no strong, clear peak between 0.5 and 5 eV, but rises to 26 μm² per μm³ by 5 eV. The sphere's plasmon needs ε₁ near −3.5 and a small ε₂.", "From 2.65 eV to 2.98 eV, ε₁ is negative for one polarisation and positive for another, and that is the widest of several such stretches. But to count as hyperbolic it has to be larger in size than ε₂ in both, and no such range is 0.05 eV wide. Within that stretch it comes nearest at 2.85 eV, where ε is −1.3 + 23i nearly perpendicular to the ac plane and 1.3 + 24i at 40° from a."]}, "run_times": {"this_property": ["r²SCAN single point with independent-particle optics (9 atoms, 468 k-points, 234-point k-mesh for the optics, 152 bands, k·p interpolation between the k-points): 96 s on 16 vCPUs (AMD EPYC)."]}}